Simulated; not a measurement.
{"formula": "C11H12ClO4P", "space_group": "P-1", "property": "Bader charges", "method": {"name": "r²SCAN+rVV10, with Bader's analysis of the density", "program": "our DFT code", "known_error": "In our tests on over 100 crystals, our DFT code's and VASP's mean charges of an element differed by 0.01 e in the median, and by about 0.3 e at most, in perchlorates, where our DFT code's match a calculation with all the electrons."}, "notes": ["Sites are numbered by element in the order of the structure's list, and are given only where an element's atoms differ by 0.05 e or more.", "A Bader charge is not an oxidation state: in a salt it's usually smaller, and in an alloy it also counts how the atoms share the space.", "Our own script averages the atoms' charges, and gives any maximum of the density on a bond between two like atoms of a non-metal or metalloid to those atoms.", "The remaining notes are on the crystal's structure and ground state.", "In a crystal of molecules, the gap in r²SCAN+rVV10 was typically 35 to 45% narrower than by G₀W₀ in our tests."], "caution": "The crystal's structure or ground state is in some doubt; see the notes after the results.", "values": {"mean_charges_e": {"C": 0.11, "H": 0.08, "P": 3.57, "O": -1.35, "Cl": -0.24}, "charges_of_unlike_sites_e": {"C1": -0.05, "C2": 0.04, "C3": 0.01, "C4": 0.03, "C5": 0.48, "C6": -0.01, "C7": 0.43, "C8": -0.03, "C9": -0.04, "C10": -0.08, "C11": 0.4, "H1": 0.05, "H2": 0.1, "H3": 0.05, "H4": 0.06, "H5": 0.06, "H6": 0.05, "H7": 0.12, "H8": 0.1, "H9": 0.07, "H10": 0.09, "H11": 0.07, "H12": 0.08, "O1": -1.14, "O2": -1.38, "O3": -1.38, "O4": -1.52}, "mean_basin_volumes_Å3": {"C": 10.0, "H": 6.3, "P": 3.8, "O": 15.6, "Cl": 29.6}}, "structure": {"cell": {"a": 7.172, "b": 7.74, "c": 10.895, "alpha": 80.62, "beta": 71.45, "gamma": 87.9}, "sites": [["C", "2i", 0.0384, 0.1345, 0.24], ["C", "2i", 0.0627, 0.681, 0.1007], ["C", "2i", 0.064, 0.495, 0.1507], ["C", "2i", 0.1041, 0.2345, 0.8947], ["C", "2i", 0.1186, 0.5942, 0.804], ["C", "2i", 0.1318, 0.7731, 0.7591], ["C", "2i", 0.2009, 0.6719, 0.4272], ["C", "2i", 0.2209, 0.2197, 0.1959], ["C", "2i", 0.2324, 0.3991, 0.1521], ["C", "2i", 0.2973, 0.3271, 0.8299], ["C", "2i", 0.3044, 0.2248, 0.477], ["H", "2i", 0.0277, -0.0059, 0.2734], ["H", "2i", 0.1083, 0.0966, 0.9322], ["H", "2i", 0.1511, 0.6305, 0.3515], ["H", "2i", 0.1187, 0.602, 0.5235], ["H", "2i", 0.1835, 0.8127, 0.4252], ["H", "2i", 0.1749, 0.2541, 0.4467], ["H", "2i", 0.2736, 0.8394, 0.7283], ["H", "2i", 0.352, 0.1467, 0.198], ["H", "2i", 0.3741, 0.4662, 0.1175], ["H", "2i", 0.394, 0.2928, 0.8902], ["H", "2i", 0.3312, 0.0846, 0.4861], ["H", "2i", 0.4307, 0.2971, 0.4055], ["P", "2i", 0.4215, 0.2435, 0.6764], ["O", "2i", 0.289, 0.5141, 0.8097], ["O", "2i", 0.2635, 0.2824, 0.603], ["O", "2i", 0.4034, 0.6257, 0.4071], ["O", "2i", 0.4807, 0.0599, 0.7001], ["Cl", "2i", 0.2863, 0.7935, 0.0309]], "relaxed_in": "r²SCAN+rVV10", "starting_structure": "a measured one from the Crystallography Open Database"}, "ground_state": {"method": "r²SCAN+rVV10", "program": "our DFT code", "energy_above_hull_meV_per_atom": 237, "magnetic_order": "none"}, "notes_on_the_results": {"notes": ["The remaining notes are on the crystal's structure and ground state.", "The crystal's relaxation moved far from the starting structure.", "Its volume ends 7% smaller than in the measured structure from which it began. The calculation leaves out thermal and zero-point expansion."]}, "run_times": {"this_property": ["Our DFT code, r²SCAN+rVV10 single point with Bader charges (58 atoms, 84 k-points): 43 s on 16 vCPUs (AMD EPYC)."]}}